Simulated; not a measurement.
{"fragment": "(CH3)3CNH2", "formula": "C4H11N", "covered_by": "CH2CHCH2*, 3 in the cell, or 2.7 a nm²", "face": "Mo(110)", "about": "Part of a network of reactions for the thermal atomic layer deposition of Mo on itself. The slab was cut from the crystal at rev-vdW-DF2's lattice (a = 3.149 Å), and is 6.7 Å thick, with its lowest 50% of atoms held. In rev-vdW-DF2's tests of this slab with Cl, CO and an adatom, a finer k-mesh than the energies' moved an energy of adsorption by up to 0.03 eV (1.5%), a wider cell (where the site was the same) by 0.02 eV (0.8%), and more held layers by 0.02 eV (0.9%), where the percentages are of those energies' mean size. ", "method": "Plane-wave PAW DFT in our DFT code. rev-vdW-DF2 made the structures and vibrations, from starts that learned potentials proposed, and r²SCAN+rVV10, optB88-vdW and RPBE are single points on those structures. optB88-vdW is close kin to rev-vdW-DF2, so their agreement shows little. RPBE has no dispersion, so it binds large fragments too weakly, to the slab and to each other. A star marks what is adsorbed. Energies are electronic, with no zero-point energy unless they say so. PET-MAD ran with D3 dispersion. The slab is Mo64, with its lowest 32 atoms held, in a cell of 1.12 nm² by 25 Å, with a dipole correction. Its k-mesh is 2×2 shifted for structures and 3×3 for energies, which are extrapolated from a Gaussian smearing of 0.2 eV. Each energy had a search for lower electronic states. rev-vdW-DF2's also tested for a magnet, and the other methods have spin only where it found one. In a bond or a structure the slab's atoms are marked (s) and the layer's (l), and z is from the slab's highest atom under the layer alone. Atoms count as bonded within 1.22 times the sum of their covalent radii plus 0.1 Å, and hollows of different stacking aren't told apart. Wavenumbers are with the slab held still, so by the reduced mass the stretch of a bond to one of its atoms is too low, by up to about half where that atom is much the lighter. The layer is held still too, so the stretch of a heavy atom's bond to one of its light atoms can be several times too low. The layer's copies are spectators, and whatever the equation names is added to them. Every structure has that same count, which stay whole on the slab but are arranged anew, and its energy is taken against the layer alone, as its own search arranged it, which needn't be the lowest way. What is added can squeeze the spectators into the rest of a small cell, which can cost more than on a wide face at this coverage. Only a metal atom that is added, bare or in a complex, may bond to spectators, and not if one of its ligands is their like. Any other bond to one counts as another species, and so as another step. Whether such a layer would form, or last at a process's temperature, isn't tested here.", "the_layer_alone_in_rev-vdW-DF2": {"copies_by_their_bonds": {"C to 1 Mo; C to 2 Mo; C to 3 Mo; H to 1 Mo (×2)": 2, "C to 1 Mo; C to 3 Mo (×2); H to 1 Mo (×2)": 1}}, "known_errors": ["Against 9 binding energies of H, O and small molecules on Ru, Rh and Ir, derived from measurements, the mean absolute error was 0.33 eV (29% of the mean size) in rev-vdW-DF2, 0.49 (43%) in r²SCAN+rVV10, 0.33 (29%) in optB88-vdW and 0.29 (25%) in RPBE. In rev-vdW-DF2, all of them were too strong. RPBE's error is mostly that of NH₃ and two alkanes, which it binds too weakly or not at all. In rev-vdW-DF2, 7 differences between them of over 0.2 eV (0.61 on average) were 25% off, and 100% had the right sign. So rev-vdW-DF2 missed our pass mark (0.2 eV and 25%, with differences under 50% off and 85% right in sign). Trends between faces are barely tested. No measured case had a halogen, a precursor or a large ligand, or was on Mo or a compound.", "That check is of clean faces. Among spectators only two values were checked, water's binding among O on Ru and CO's barrier to burning among O on Rh (with 0.44 of a layer, against the measured 0.5), and the mean absolute error was 0.18 eV (20% of the mean size) in rev-vdW-DF2, 0.33 (37%) in r²SCAN+rVV10, 0.18 (21%) in optB88-vdW and 0.27 (30%) in RPBE. These are too few for a pass.", "A lower arrangement may exist. A fragment that is no step's reactant has seldom had such a start.", "Of 161 random states and tops on covered faces, a search twice as long from another seed found one lower by over 0.1 eV for 29 (18%), by 1.12 eV at most, and only a higher one for 25. It found one for 1 of the 2 that had none.", "In 14 random cases with no spin in the narrower cells, VASP's r²SCAN+rVV10 gave the saddles' heights over their two ends within 0.008 eV of this program's on average (1.0% of their mean size), and 0.04 eV at worst."], "search": "The learned potential PET-MAD relaxed 72 starts, and then 32 changes to the lowest. Another learned potential relaxed the lowest again. DFT relaxed 4 of the proposed structures.", "reaction": "(CH3)3CNH2(g) → (CH3)3CNH2*", "its_energy_eV": {"covered": {"rev-vdW-DF2": -0.89, "r²SCAN+rVV10": -1.0, "optB88-vdW": -1.05, "RPBE": 0.35, "range": "1.40 eV, 170% of their mean size (0.16 eV without RPBE)", "signs": "differ, but only by RPBE's"}, "clean": {"rev-vdW-DF2": -1.34, "r²SCAN+rVV10": -1.49, "optB88-vdW": -1.4, "RPBE": -0.36}}, "rise_from_the_clean_face_eV": {"rev-vdW-DF2": 0.45, "r²SCAN+rVV10": 0.48, "optB88-vdW": 0.35, "RPBE": 0.71, "range": "0.36 eV, 72% of their mean size (0.13 eV without RPBE)", "signs": "agree"}, "in_rev-vdW-DF2": {"bonded": "N to 1 Mo", "bonded_on_the_clean_face": "N to 1 Mo", "bonds_to_the_slab_Å": {"N14–Mo(s)": [2.37]}, "own_bonds_Å": {"C1–C5": 1.54, "C5–C6": 1.52, "C5–C10": 1.52, "C5–N14": 1.51}, "bader_charge_e": -0.01, "bader_charges_e": {"C1": 0.02, "C5": 0.32, "C6": 0.01, "C10": 0.01, "N14": -1.0}, "work_function_eV": {"the_layer_alone": 3.64, "with_it": 3.01}, "wavenumbers_cm-1": "50 58 66 124 133 173 241 288 290 320 348 384 426 489 527 728 851 901 913 918 977 991 1067 1096 1171 1237 1296 1332 1337 1369 1399 1408 1415 1433 1444 1452 1549 2856 2860 2926 2963 2965 2993 3000 3002 3008 3310 3365", "to_the_nearest_spectators_Å": ["H15–H(l) 2.00", "H16–H(l) 2.04", "H9–H(l) 2.59"], "structure_Å": "C1 0.00 0.00 4.81; H2 0.02 -1.10 4.90; H3 -0.57 0.39 5.67; H4 1.03 0.37 4.89; C5 -0.64 0.44 3.49; C6 -2.06 -0.11 3.39; H7 -2.68 0.30 4.20; H8 -2.52 0.18 2.43; H9 -2.08 -1.21 3.46; C10 -0.64 1.96 3.38; H11 0.38 2.37 3.44; H12 -1.24 2.39 4.19; H13 -1.08 2.28 2.42; N14 0.19 -0.14 2.36; H15 0.25 -1.15 2.51; H16 1.16 0.19 2.50; Mo(s) 0.05 -0.05 0.00; H(l) 0.55 -3.03 1.88; H(l) 3.07 0.49 1.88; H(l) -4.00 -2.86 2.95"}, "run_times": ["a search for a fragment's layers with the learned potential PET-MAD (128 atoms): 2,305 s on 16 vCPUs (AMD EPYC).", "anneals by molecular dynamics, and relaxations with a learned potential, and not DFT (88 atoms): 115 s on one shared H100.", "relaxations with a learned potential, and not DFT, 2 runs (88 to 104 atoms): 1 s each on one shared H100.", "rev-vdW-DF2 relaxation of a slab in our DFT code, 8 runs (88 to 104 atoms): 65 to 328 s each on 16 vCPUs (AMD EPYC, Intel Xeon).", "rev-vdW-DF2 single point on a slab in our DFT code, with a search for lower electronic states, 3 runs (88 to 104 atoms): 36 to 529 s each on 16 vCPUs (AMD EPYC, Intel Xeon).", "a search for a fragment's poses with the learned potential PET-MAD (80 atoms): 191 s on 16 vCPUs (AMD EPYC).", "a search for a fragment's poses among spectators with the learned potential PET-MAD (104 atoms): 373 s on 16 vCPUs (AMD EPYC).", "r²SCAN+rVV10 single point on a slab in our DFT code, with a search for lower electronic states, 2 runs (88 to 104 atoms): 230 to 361 s each on 16 vCPUs (AMD EPYC).", "optB88-vdW single point on a slab in our DFT code, with a search for lower electronic states, 2 runs (88 to 104 atoms): 41 to 52 s each on 16 vCPUs (AMD EPYC).", "RPBE single point on a slab in our DFT code, with a search for lower electronic states, 2 runs (88 to 104 atoms): 42 to 98 s each on 16 vCPUs (AMD EPYC, Intel Xeon).", "rev-vdW-DF2 force constants of an adsorbate by finite differences in our DFT code, 3 runs (104 atoms): 559 to 1,261 s each on 16 vCPUs (AMD EPYC, Intel Xeon)."]}